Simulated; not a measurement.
{"formula": "GdPS4", "space_group": "I4_1/acd", "property": "Bader charges", "method": {"name": "r²SCAN, with Bader's analysis of the density", "program": "our DFT code", "known_error": "In our tests on over 100 crystals, our DFT code's and VASP's mean charges of an element differed by 0.01 e in the median, and by about 0.3 e at most, in perchlorates, where our DFT code's match a calculation with all the electrons."}, "notes": ["A Bader charge is not an oxidation state: in a salt it's usually smaller, and in an alloy it also counts how the atoms share the space.", "Our own script averages the atoms' charges, and gives any maximum of the density on a bond between two like atoms of a non-metal or metalloid to those atoms.", "The remaining notes are on the crystal's structure and ground state.", "The gap in r²SCAN is typically 20 to 30% too narrow, by our tests.", "r²SCAN can choose the wrong magnetic order, or give one to a crystal that really has none."], "caution": "The crystal's structure or ground state is in some doubt; see the notes after the results.", "values": {"mean_charges_e": {"Gd": 1.99, "P": 1.66, "S": -0.91}, "mean_basin_volumes_Å3": {"Gd": 17.1, "P": 9.9, "S": 28.2}}, "structure": {"origin_choice": 2, "cell": {"a": 10.809, "c": 19.174}, "sites": [["Gd", "8a", 0, 0.25, 0.375], ["Gd", "8b", 0, 0.25, 0.125], ["P", "16e", 0.0375, 0, 0.25], ["S", "32g", 0.0664, 0.0035, 0.8385], ["S", "32g", 0.0896, 0.1133, 0.0029]], "relaxed_in": "r²SCAN", "starting_structure": "a measured one from the Crystallography Open Database"}, "ground_state": {"method": "r²SCAN", "program": "our DFT code", "energy_above_hull_meV_per_atom": 0, "magnetic_order": "antiferromagnetic", "kind_of_order_is_decided_in_this_method": false}, "notes_on_the_results": {"notes": ["The remaining notes are on the crystal's structure and ground state.", "Learned potentials relaxed some other structures of this formula and put them higher, and DFT didn't calculate them, so one may still be lower.", "The magnetic order is undecided, since the lowest states are too close to rank with confidence.", "The gap depends on the order: in r²SCAN and on the same k-points, another state, with a net moment of 1.8 μB per formula unit, has a gap that is 0.06 eV narrower."]}, "run_times": {"this_property": ["Our DFT code, r²SCAN single point with Bader charges (48 atoms, 32 k-points, spin-polarised): 2.1 min on 16 vCPUs (AMD EPYC)."]}}